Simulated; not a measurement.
{"formula": "Tl2BiSbSe4", "space_group": "Imma", "property": "relaxed structure and formation energy", "method": {"name": "r²SCAN+rVV10", "program": "dft"}, "notes": ["A learned potential took the relaxation's first steps, and DFT finished it. No distortion of lower symmetry was looked for, except any that an order of spins or orbitals brings, so the crystal may be unstable against one.", "The values with spin–orbit coupling rest on a further run, with no atom moved. All the others leave it out. In our tests on four compounds of Pb, formation energies lay 0.12 eV per atom below measured enthalpies on average without the coupling, and 0.03 below with it.", "The hull is built from a list of measured and predicted phases of these elements, in the same method. Most of those were relaxed by a learned potential and then loosely by DFT, which in a few left the potential's cell as it was.", "Without spin–orbit coupling, which lowers free atoms of Tl, Pb, Bi and Po, the cohesive energy is too high.", "A label such as Tl1 counts that element's sites, in the structure's order.", "Our list of phases has no other structure of this formula, so none was compared."], "caution": "Some of these results are doubtful; see the notes after them.", "structure": {"cell": {"a": 8.604, "b": 8.688, "c": 12.228}, "sites": [["Tl", "4a", 0, 0, 0], ["Tl", "4c", 0.25, 0.25, 0.25], ["Bi", "4b", 0, 0, 0.5], ["Sb", "4d", 0.25, 0.25, 0.75], ["Se", "8h", 0, 0.0227, 0.742], ["Se", "8i", 0.2337, 0.25, 0.5116]], "relaxed_in": "r²SCAN+rVV10", "before_relaxation": {"source": "a calculated one from the Alexandria database", "space_group": "Imma", "cell": {"a": 8.723, "b": 8.798, "c": 12.39}, "sites": [["Tl", "4a", 0, 0, 0], ["Tl", "4c", 0.25, 0.25, 0.25], ["Bi", "4b", 0, 0, 0.5], ["Sb", "4d", 0.25, 0.25, 0.75], ["Se", "8h", 0, 0.0246, 0.7412], ["Se", "8i", 0.232, 0.25, 0.5126]]}}, "values": {"formation_energy_eV_per_atom": -0.429, "energy_above_hull_meV_per_atom": 18, "cohesive_energy_eV_per_atom": 3.04, "band_gap_eV": 0.0, "states_at_fermi_level_per_eV_per_atom": 0.006, "unenhanced_sommerfeld_coefficient_mJ_per_K2_per_mol_of_atoms": 0.015, "density_g_per_cm3": 7.67, "volume_Å3_per_atom": 28.56, "magnetic_order": "none", "formation_energy_with_spin_orbit_eV_per_atom": -0.366, "band_gap_with_spin_orbit_eV": 0.0, "states_at_fermi_level_with_spin_orbit_per_eV_per_atom": 0.019, "dimensions_of_bonding": 3, "is_polar": false, "nearest_neighbours_Å": {"Sb–Se": 2.92, "Bi–Se": 2.96, "Tl–Se": 3.16}, "neighbours": {"Tl1": "6 Se at 3.16 Å [TlSe₆ octahedron, angles 85 to 95°]", "Tl2": "6 Se at 3.20 Å [TlSe₆ octahedron, angles 85 to 95°]", "Bi": "6 Se (4 at 2.96 and 2 at 2.97 Å) [BiSe₆ octahedron, angles 84 to 96°]", "Sb": "6 Se at 2.92 Å [SbSe₆ octahedron, angles 85 to 95°]", "Se1": "2 Sb at 2.92 Å, 1 Bi at 2.97 Å and 3 Tl (1 at 3.16 and 2 at 3.20 Å)", "Se2": "1 Sb at 2.92 Å, 2 Bi at 2.96 Å and 3 Tl (2 at 3.16 and 1 at 3.20 Å)"}, "lowest_mixture_of_other_formulas": [{"formula": "TlSbSe2", "space_group": "P2_1/m", "share_of_atoms": 0.5, "formation_energy_eV_per_atom": -0.389, "structure_is_from": "the Materials Project"}, {"formula": "TlBiSe2", "space_group": "R-3m", "share_of_atoms": 0.5, "formation_energy_eV_per_atom": -0.505, "structure_is_from": "the Materials Project"}], "energy_above_that_mixture_meV_per_atom": 18}, "notes_on_the_results": {"notes": ["The states at the Fermi level are averaged over about 0.1 eV. The mesh of k-points doesn't resolve so few, so they and the Sommerfeld coefficient are only rough.", "Through its 6 Se, Tl1 shares edges with 6 Tl, 2 Bi and 4 Sb, and corners with 6 Bi. Through its 6 Se, Tl2 shares edges with 6 Tl, 4 Bi and 2 Sb, and corners with 6 Sb. Through its 6 Se, Bi shares edges with 6 Tl, 2 Bi and 4 Sb, and corners with 6 Tl. Through its 6 Se, Sb shares edges with 6 Tl, 4 Bi and 2 Sb, and corners with 6 Tl.", "The formation energy is relative to hcp Tl, rhombohedral Bi, rhombohedral Sb and trigonal Se.", "No moments survive from a start with parallel spins.", "Any gap is under 0.05 eV, as the valence and conduction bands touch or nearly do.", "With spin–orbit coupling any gap is at most 0.05 eV.", "Its bands, in r²SCAN+rVV10, touch or overlap only slightly, and that functional can close a real gap."], "on_the_method": {"known_error": "On compounds with a large volume per atom in our tests, it missed measured formation enthalpies by 0.06 eV per atom and volumes by 1.7% on average. Its competing phases and elements may have used any of our builds. Put on one zero, their energies agreed within 0.13 meV per atom in nine of ten, but about one magnetic run in fifty ended in another state."}}, "run_times": {"relaxation_and_ground_state": ["The learned potential PET-MAD, first guess at the structure, which DFT may not use (16 atoms): 12 s on 4 vCPUs (AMD EPYC).", "r²SCAN+rVV10 single point, 2 runs (16 atoms): 21 s (72 k-points, light settings) and 31 s (3×3×3 k-mesh, spin-polarised) on 4 vCPUs (Intel Xeon).", "r²SCAN+rVV10 single point (16 atoms, 72 k-points, spin-polarised, light settings): 14 s on 16 vCPUs (Intel Xeon).", "r²SCAN+rVV10 relaxation, 2 runs (16 atoms): 21 s (108 k-points, 6 steps) and 46 s (192 k-points, 4 steps) on 16 vCPUs (Intel Xeon).", "r²SCAN+rVV10 single point with band energies, 3 runs (16 atoms, 5×5×5 k-mesh): from 12 s (bands at 4 k-points) to 45 s (bands at 95 k-points) on 16 vCPUs (Intel Xeon), summing to 74 s.", "r²SCAN+rVV10 single point with density of states (16 atoms, 48 k-points, 384-point k-mesh for the density of states): 67 s on 16 vCPUs (Intel Xeon).", "r²SCAN+rVV10+SOC single point with density of states (16 atoms, 48 k-points, 384-point k-mesh for the density of states): 10 min on 16 vCPUs (Intel Xeon).", "r²SCAN+rVV10+SOC single point with band energies (16 atoms, 48 k-points, bands at 12 k-points): 33 s on 16 vCPUs (Intel Xeon).", "Together these used 3.9 vCPU-hours."]}}